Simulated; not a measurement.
{"film": "amorphous Ga–Zn oxide (Ga:Zn = 1:5)", "defect": "two H in an oxygen vacancy", "series": "Pairs of H in oxygen vacancies in amorphous Ga–Zn oxide (Ga:Zn = 1:5), from site to site", "method": "Plane-wave PAW DFT in our DFT code, at the one k-point (¼, ¼, ¼) and at the film's own fixed lattice. r²SCAN found the structures, with the middle of a smooth cutoff at 330 eV in the searches and then at 540 eV. HSE06, DD-PBE0 and HISS are single points at those structures, at 510 eV. DD-PBE0 has 1/ε∞ = 0.288 of exact exchange, by the film's calculated ε∞, and HISS is a double range-separated hybrid. An even number of electrons was relaxed without spin, and then tested for a lower magnetic state in r²SCAN, but in the hybrids only at saddles with a narrow gap. \"HSE06, relaxed\" is no single point, but has each structure converged again in HSE06. At each charge DFT relaxed starting structures about the site, and for a full shell that stayed there a learned potential proposed more. The lowest form at the site was taken, which needn't be the lowest in the cell. Where hops were searched, it then settled, step by step, into any lower minimum that it reaches with its electrons kept, either over less than 0.2 eV or, if that minimum is no hop away, by a way no higher than its lowest hop. Values are for the settled form unless they say otherwise. At charge 0 only forms with both H on metals were searched, and others may lie lower. At +2, which was searched less widely, the pair is H₂, or one H on metal with a hydroxyl near it. A formation energy has the Fermi level at the conduction edge, counts O from ½O₂ and H from ½H₂ at rest, and has Kumagai and Oba's correction for a charge's images. A level (q/q′) is the Fermi level at which those charges tie. Levels are counted from the same method's conduction edge in the perfect cell, with its atoms at rest, so a negative one is in the gap and a positive one in the band. That edge is at Γ, from a 2×2×2 mesh. Electrons that spread over more than a quarter of the atoms are the band's, and give no value. Atoms' shares and charges, lengths and harmonic wavenumbers are r²SCAN's. A free energy adds the ideal gas and three modes for each atom that comes or goes, and no other change in the film's vibrations or edges. To see whether the glass itself had relaxed, each full shell's form was undone, with any missing O put back in the best of up to 25 holes. A form one hop away wasn't, and may include such a gain. It's the end of one of the lowest few hops, and others may end lower. In, Ga and Zn count as bonded to O within 2.65, 2.35 and 2.5 Å, and to H within 2.45, 2.2 and 2.25. A bond to O is broken or made if it passes that by 0.15 Å on both sides. Coordinates are in Å from the O, the vacant site, the H or the middle of two H.", "film's_making": "The film is modelled by 7 cubic, periodic and stoichiometric cells of 150 atoms, with no surface and no hydrogen of their own. A learned potential cooled each from a melt, at 30 K/ps from 1,900 to 700 K, at no pressure. Most compositions were cooled more slowly, but those like this one then tend to crystallise. 1 more of this film's cells was dropped for beginning to crystallise. r²SCAN relaxed the cells to zero pressure, though a cube keeps a shear stress of about 1 GPa, and aged them: it put a vacancy (neutral, and +2) or a proton at each O, or a hydride beside each metal atom, relaxed, undid that and relaxed again, and kept any form that was over 0.04 eV lower with no O–O or metal–metal bond. A wider search can still find lower ones. A sputtered or ALD film isn't made so, and its structure may differ.", "known_errors": "At 34 sites r²SCAN's search was repeated with twice the effort and another seed. Of their 60 forms, 49 kept their energy within 0.05 eV. Seven came out lower, by up to 0.4 eV (about 30% of r²SCAN's gap), and four higher, by up to 0.75. Forms in five compositions were relaxed again in cells eight times as large, in r²SCAN at the lower cutoff and with no new search. Some bare vacancies then gave their electrons to the band, and fell by 0.4 to 1.5 eV (30% of r²SCAN's gap or more), so the small cell can hold forms that a film wouldn't. They were all three neutral ones whose filled level lay within 0.3 eV of the conduction edge, three of 13 from there to 0.7, and seven of nine at +1 within 0.6, but none of 13 deeper forms. With electrons kept at the defect, 39 levels moved by 0.05 eV (root mean square; 4% of that gap), and 81 formation energies by 0.06, but 20 others, in which more than five atoms move over 0.5 Å, by 0.18 (15%). At the same structures, 16 r²SCAN levels differed in VASP by 0.04 eV, and 40 formation energies by 0.07 (root mean squares; 3 and 5% of the gap). From each method's conduction edge, 29 levels lay on average 0.57 eV higher in r²SCAN than in the RPA with G₀W₀'s edge, and 0.40 higher in HSE06 (19 and 14% of G₀W₀'s gap). DD-PBE0's and HISS's differed from the RPA's by 2 and 5% of it (root mean squares), though their gaps are 17% wider.", "lab_check": "We found no measured thermodynamic level or formation energy of this defect in an amorphous film, so those and their trends with composition are unchecked. HSE06's gap of amorphous InGaZnO₄ is 21% under measured ones, and DD-PBE0's and HISS's are 8 to 9% over.", "cell": {"atoms": "Ga12 Zn60 O78", "side_Å": 12.43, "film's_density_g/cm³": 5.27}, "site": "cell 2, site 108 (Zn4), an O that was chosen at random, apart from its cell's others", "that_O_in_the_perfect_film": {"its_metals_(and_how_many_O_each_has)": "Zn at 1.82 Å (3 O), Zn at 2.05 Å (4 O), Zn at 2.12 Å (4 O), Zn at 2.18 Å (4 O)", "Bader_charge_e": -1.25, "electron's_potential_energy_over_the_mean_at_O_eV": -0.17}, "cell's_gap_eV": {"r²SCAN": 1.29, "HSE06": 2.49, "DD-PBE0": 3.56, "HISS": 3.38, "HSE06, relaxed": 2.52}, "calculated_static_permittivity_in_the_correction": 11.1, "charges": [{"charge": "+2", "starting_structures": "31, of which 1 went to another place or bonding", "hydrogen_is": "one H on metal and a hydroxyl", "hydrogen": [{"nearest_O_Å": 2.667, "its_metals": "Zn at 1.68 Å (3 O), Zn at 1.77 Å (3 O)", "other_H_Å": 2.87, "Bader_charge_e": -0.45}, {"nearest_O_Å": 0.975, "next_O_Å": 2.07, "between_those_O_Å": 2.92, "nearest_O's_metals": "Zn at 2.05 Å (4 O), Zn at 2.06 Å (3 O), Zn at 2.22 Å (4 O)", "other_H_Å": 2.87, "Bader_charge_e": 0.59}], "from_the_chosen_site_Å": 2.14, "film's_change": {"furthest_move": "Zn by 1.44 Å", "move_over_0.5_Å": "4 Zn", "bonds_broken": "3 Zn–O", "bonds_made": "3 Zn–O"}, "H's_wavenumbers_cm⁻¹": [3563, 1382, 1007, 929, 793, 559], "formation_energy_eV": {"r²SCAN": 2.47, "HSE06": 2.92, "DD-PBE0": 3.84, "HISS": 3.87, "HSE06, relaxed": 2.92}, "of_which_the_images'_correction_in_r²SCAN_eV": 0.55, "to_add_for_a_free_energy_eV": {"for its O, against 0.2 bar of O₂": {"100 °C": -0.37}, "for its H, against 0.05 bar of H₂": {"100 °C": 0.74}, "note": "Those two gases can't be in equilibrium together. In H₂, water sets a far lower potential for O, which wasn't calculated."}}, {"charge": "+1", "starting_structures": "2, of which 1 trapped their charge elsewhere in the film and 1 gave electrons to the conduction band", "no_form": "r²SCAN found none here, and the hybrids weren't tried."}, {"charge": "0", "starting_structures": "39", "hydrogen_is": "two H on metals", "hydrogen": [{"nearest_O_Å": 2.696, "its_metals": "Zn at 1.66 Å (3 O), Zn at 1.72 Å (2 O), Zn at 2.11 Å (3 O)", "other_H_Å": 2.696, "Bader_charge_e": -0.46}, {"nearest_O_Å": 2.805, "its_metals": "Zn at 1.62 Å (2 O), Zn at 1.75 Å (3 O)", "other_H_Å": 2.696, "Bader_charge_e": -0.44}], "from_the_chosen_site_Å": 1.24, "film's_change": {"furthest_move": "Zn by 1.77 Å", "move_over_0.5_Å": "3 Zn and 2 O", "bonds_broken": "2 Zn–O", "bonds_made": "2 Zn–O"}, "atoms_within_3.5_Å_xyz": "Zn 0.93 -0.22 -0.27; H 0.37 1.11 0.67; H -0.37 -1.11 -0.67; O 2.08 -0.92 1.15; Zn 0.38 2.75 0.42; O 2.55 0.34 -1.22; Zn 1.66 0.59 2.26; Zn -1.32 -2.50 -1.12; Zn -1.21 -2.41 1.91; O -1.49 3.01 -0.22; Zn -1.49 0.09 -3.04", "H's_wavenumbers_cm⁻¹": [1739, 1579, 878, 659, 526, 476], "formation_energy_eV": {"r²SCAN": 2.73, "HSE06": 2.59, "DD-PBE0": 2.58, "HISS": 2.68, "HSE06, relaxed": 2.59}, "to_add_for_a_free_energy_eV": {"for its O, against 0.2 bar of O₂": {"100 °C": -0.37}, "for its H, against 0.05 bar of H₂": {"100 °C": 0.59}, "note": "Those two gases can't be in equilibrium together. In H₂, water sets a far lower potential for O, which wasn't calculated."}}], "level_(+2/0)_from_the_conduction_edge_eV": {"r²SCAN": 0.13, "HSE06": -0.16, "DD-PBE0": -0.63, "HISS": -0.59, "HSE06, relaxed": -0.17}, "stable_charge_at_the_conduction_edge,_before_any_hop": {"r²SCAN": "+2", "HSE06": "0", "DD-PBE0": "0", "HISS": "0", "HSE06, relaxed": "0"}, "those_methods_agree_on_it": false, "formation_energy_of_this_site's_vacancy_with_no_H,_before_any_settling_elsewhere,_by_charge_eV": {"+2": {"r²SCAN": 3.23, "HSE06": 3.67, "DD-PBE0": 4.6, "HISS": 4.61, "HSE06, relaxed": 3.69}, "0": {"r²SCAN": 3.29, "HSE06": 3.16, "DD-PBE0": 3.24, "HISS": 3.59, "HSE06, relaxed": 3.15}}, "energy_of_filling_it_from_H₂,_for_each_H,_with_electrons_at_the_conduction_edge_eV": {"from charge 0 to 0": {"r²SCAN": -0.28, "HSE06": -0.28, "DD-PBE0": -0.33, "HISS": -0.45, "HSE06, relaxed": -0.28}, "from charge +2 to 0": {"r²SCAN": -0.25, "HSE06": -0.54, "DD-PBE0": -1.01, "HISS": -0.96, "HSE06, relaxed": -0.55}}, "note_on_the_runs": "A run of rough relaxations has up to four, with the time of all and the steps of the longest.", "run_times": ["rough r²SCAN relaxations of a search, in our DFT code, 36 runs (150 to 151 atoms): 48 to 1,638 s each on 4 vCPUs (AMD EPYC, Intel Xeon).", "relaxations with a learned potential, and not DFT, 2 runs (151 atoms): 3 to 4 s each on one shared H100.", "r²SCAN relaxation and single point, in our DFT code, 5 runs (150 to 151 atoms): 140 to 603 s each on 8 vCPUs (AMD EPYC, Intel Xeon).", "single points in HSE06, DD-PBE0, HISS, with the search for lower states, in our DFT code, 3 runs (150 to 151 atoms): 37 to 54 s each on one H100.", "HSE06 relaxation and single point, in our DFT code, 3 runs (150 to 151 atoms): 20 to 29 s each on one H100.", "r²SCAN force constants by finite differences, in our DFT code, 3 runs (150 to 151 atoms): 404 to 1,204 s each on 8 vCPUs (Intel Xeon).", "the molecule O₂ in each method, in our DFT code (2 atoms): 270 s on 8 vCPUs (AMD EPYC).", "the molecule H₂ in each method, in our DFT code (2 atoms): 46 s on one H200.", "single points in r²SCAN, HSE06, DD-PBE0, HISS, with the search for lower states, in our DFT code (150 atoms): 101 s on one H100.", "single points in HSE06, with the search for lower states, in our DFT code (150 atoms): 35 s on one H100."]}